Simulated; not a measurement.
{"series": "Reduction of Cu(II) with n × nitrate, at a net charge of +2 − n, to Cu(I), with no proton", "what_changes": "the number of ligands, n", "about": "These values are gathered from the members' own records, and the series may have further members that aren't given here. A pair of members is compared in the methods that have both. The methods disagree on it if two put it in opposite orders, each by more than any stated margin, and it's otherwise too close to tell if one is within that margin. Signs are counted likewise. A percentage is null where the mean size is within the margin. Agreement between methods doesn't show that they're right.", "quantities": [{"quantity": "standard potential against the hydrogen electrode, in V, with 12 outer waters", "methods_and_checks": ["Single points in def2-TZVPD and SMD water, with any CCSD(T) in a local approximation (DLPNO) and near its basis limit, on B3LYP-D4's structures and vibrations of the lowest forms that a learned potential proposed, at 25 °C. Any CCSD(T) has ωB97M-V's outer waters. All methods share their arrangements, which scatter by about 6 kJ/mol a solute, so small differences between members may be chance. Against 76 potentials that were measured, or follow from measured constants, ωB97M-V's values with 12 outer waters were 0.20 V off on average (34% of their mean size), with a mean error of +0.12. The other methods' average misses were: PBE0-D3(BJ) 0.19, r²SCAN-D4 0.31, CCSD(T) 0.08 (on 12). Between like-charged cases that differ only in the ion or the ligand, the 104 changes were off by 35% of their measured mean size, and 96% of the 83 of 0.2 V or more had the right sign. Within one oxidation state, the 46 changes were off by 14% of their measured mean size, and 100% of the 35 of 0.2 V or more had the right sign. The check of ωB97M-V, whose marks were 0.3 V, 50% and 85%, was passed."], "members": [{"member": "n = 1", "note": "[Cu(NO₃)(H₂O)₅]⁺ + e⁻ ⇌ [Cu(NO₃)(H₂O)₃] + 2 H₂O.", "ωB97M-V": 0.2, "PBE0-D3(BJ)": 0.27, "r²SCAN-D4": 0.07}, {"member": "n = 2", "note": "[Cu(NO₃)₂(H₂O)₄] + e⁻ ⇌ [Cu(NO₃)₂(H₂O)₂]⁻ + 2 H₂O.", "ωB97M-V": 0.19, "PBE0-D3(BJ)": 0.21, "r²SCAN-D4": -0.01}, {"member": "n = 3", "note": "[Cu(NO₃)₃(H₂O)₃]⁻ + e⁻ ⇌ [Cu(NO₃)₃(H₂O)]²⁻ + 2 H₂O.", "ωB97M-V": 0.1, "PBE0-D3(BJ)": 0.16, "r²SCAN-D4": -0.06}], "agreement": {"margin": 0.05, "all methods": {"on_each_member's_sign": {"agree": 1, "disagree": 1, "too_close_to_tell": 1}, "on_each_pair's_order": {"agree": 1, "disagree": 0, "too_close_to_tell": 2}}, "PBE0-D3(BJ) against ωB97M-V": {"on_each_member's_sign": {"agree": 3, "disagree": 0}, "on_each_pair's_order": {"agree": 1, "disagree": 0, "too_close_to_tell": 2}, "mean_difference": 0.05, "mean_absolute_difference_as_percent_of_the_mean_size": 30.6, "mean_absolute_difference_in_changes_between_members_as_percent_of_their_mean_size": 50.0}, "r²SCAN-D4 against ωB97M-V": {"on_each_member's_sign": {"agree": 1, "disagree": 1, "too_close_to_tell": 1}, "on_each_pair's_order": {"agree": 1, "disagree": 0, "too_close_to_tell": 2}, "mean_difference": -0.163, "mean_absolute_difference_as_percent_of_the_mean_size": 100.0, "mean_absolute_difference_in_changes_between_members_as_percent_of_their_mean_size": 70.0}}}, {"quantity": "standard potential against the hydrogen electrode, in V, with no outer waters", "methods_and_checks": ["Single points in def2-TZVPD and SMD water, with any CCSD(T) in a local approximation (DLPNO) and near its basis limit, on B3LYP-D4's structures and vibrations of the lowest forms that a learned potential proposed, at 25 °C. Each species' form was chosen by ωB97M-V, allowing for outer waters, and so needn't be its lowest without them, or in another method. Against 76 potentials that were measured, or follow from measured constants, ωB97M-V's values with no outer waters were 0.47 V off on average (83% of their mean size), with a mean error of +0.43. The other methods' average misses were: PBE0-D3(BJ) 0.36, r²SCAN-D4 0.27, LC-ωPBE-D3(BJ) 0.44, CCSD(T) 0.29 (on 12). Between like-charged cases that differ only in the ion or the ligand, the 104 changes were off by 29% of their measured mean size, and 99% of the 83 of 0.2 V or more had the right sign. Within one oxidation state, the 46 changes were off by 18% of their measured mean size, and 100% of the 35 of 0.2 V or more had the right sign. The check of ωB97M-V, whose marks were 0.3 V, 50% and 85%, was missed."], "members": [{"member": "n = 1", "note": "[Cu(NO₃)(H₂O)₅]⁺ + e⁻ ⇌ [Cu(NO₃)(H₂O)₃] + 2 H₂O.", "ωB97M-V": 0.66, "PBE0-D3(BJ)": 0.48, "r²SCAN-D4": 0.22, "LC-ωPBE-D3(BJ)": 0.73}, {"member": "n = 2", "note": "[Cu(NO₃)₂(H₂O)₄] + e⁻ ⇌ [Cu(NO₃)₂(H₂O)₂]⁻ + 2 H₂O.", "ωB97M-V": 0.6, "PBE0-D3(BJ)": 0.44, "r²SCAN-D4": 0.19, "LC-ωPBE-D3(BJ)": 0.68}, {"member": "n = 3", "note": "[Cu(NO₃)₃(H₂O)₂]⁻ + e⁻ ⇌ [Cu(NO₃)₃]²⁻ + 2 H₂O.", "ωB97M-V": 0.51, "PBE0-D3(BJ)": 0.31, "r²SCAN-D4": 0.06, "LC-ωPBE-D3(BJ)": 0.58}], "agreement": {"margin": 0.05, "all methods": {"on_each_member's_sign": {"agree": 3, "disagree": 0}, "on_each_pair's_order": {"agree": 2, "disagree": 0, "too_close_to_tell": 1}}, "PBE0-D3(BJ) against ωB97M-V": {"on_each_member's_sign": {"agree": 3, "disagree": 0}, "on_each_pair's_order": {"agree": 2, "disagree": 0, "too_close_to_tell": 1}, "mean_difference": -0.18, "mean_absolute_difference_as_percent_of_the_mean_size": 30.5, "mean_absolute_difference_in_changes_between_members_as_percent_of_their_mean_size": 26.7}, "r²SCAN-D4 against ωB97M-V": {"on_each_member's_sign": {"agree": 3, "disagree": 0}, "on_each_pair's_order": {"agree": 2, "disagree": 0, "too_close_to_tell": 1}, "mean_difference": -0.433, "mean_absolute_difference_as_percent_of_the_mean_size": 73.4, "mean_absolute_difference_in_changes_between_members_as_percent_of_their_mean_size": 26.7}, "LC-ωPBE-D3(BJ) against ωB97M-V": {"on_each_member's_sign": {"agree": 3, "disagree": 0}, "on_each_pair's_order": {"agree": 2, "disagree": 0, "too_close_to_tell": 1}, "mean_difference": 0.0733, "mean_absolute_difference_as_percent_of_the_mean_size": 12.4, "mean_absolute_difference_in_changes_between_members_as_percent_of_their_mean_size": 6.7}}}]}